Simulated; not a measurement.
{"material": "amorphous Ta₁O₁.₈₂N₀.₄₅ on monolayer WS₂", "family": "amorphous insulators on monolayer channels", "design": {"channel": "WS2", "host": "Ta", "guest": null, "share": 0.2, "nitrogen": 0.2}, "what": "one periodic stack of amorphous Ta₁O₁.₈₂N₀.₄₅ and monolayer WS₂, with two interfaces", "formula": "Ta34W12H8N16O65S24", "method": "A stack is periodic, with one perfect trigonal prismatic sheet of 12 formula units between the two faces of a film of the insulator. The film was melted and quenched alone by the learned potential PET-MAD, with every mass set to 25 u, and four hydrogens on each face, which extra anions balance (two H₂O in an oxide). Restraints kept it within 21 Å, the anions apart, and each hydrogen on an anion near its face. That potential, with D3's dispersion, laid the sheet on the film and set the stack's height. Then r²SCAN+rVV10 relaxed its atoms for up to about eight steps at Γ, and r²SCAN at one other k-point lined up the sheet and the film's middle by the potentials at their atoms. The insulator's edges are medians over 6 cells of the glass alone, which PET-MAD quenched and r²SCAN relaxed. They are from PBE0 with 1/ε∞ of exact exchange, in one snapshot of PET-MAD's zero-point and 300 K vibrations. The sheet is cut from the 2H crystal, as r²SCAN+rVV10 relaxes that. Its edges are the free sheet's in HSE06, each moved as spin–orbit coupling moves r²SCAN's. The code is our DFT code, but for the crystal, the spin–orbit shifts and the glass's ε∞, which are VASP's.", "check_against_measurements": {"summary": "This method failed its check, against 20 barriers for holes by photoemission on MoS₂ and WS₂ of one or more layers. A change of insulator was 1.31 eV off (root mean square), where 0.5 was allowed and predicting no change gives 1.28. The values were 1.0 eV off, and the worst, one each of TiO₂ and ZnO, 2.5 eV. Three changes of channel on silica were 0.95 eV off, against 0.57. Six conduction edges by internal photoemission were from 0.4 eV too low to 1.4 eV too high. These figures are from before hydrogen was tethered to the anions in the melt. The channel's gap, which the barrier for electrons subtracts, is unchecked, as are the density, the permittivity and the bonds.", "properties": {}}, "caveats": ["The barriers rest on the dipoles of the film's faces, which the potential and the assumed amount of hydrogen set, and the standard errors leave that out. The potential feels no long-range field, and nothing keeps a film unpolarised. So a stack's barriers are for the film's middle, between faces whose own can differ by 2 eV. An insulator that is grown on a sheet may meet it quite differently, and its screening of the sheet's gap isn't included.", "A stack has a gap if r²SCAN gives it over 0.3 eV at its one k-point. The others are averaged in, and the mean is unsound if they are the majority.", "By our own rule, a cell is partly crystallised if its cations' strongest Bragg peak is over half a perfect crystal's. Glassy ones have 0.15 to 0.4 of it, and some lie between.", "The hybrid's gaps of these glasses can miss those of real films by about 2 eV either way. Silica's is 9.9 eV against a measured 8.9 (Afanas'ev and Stesmans, 2000).", "The quick quench leaves defects in some films, such as molecules of water, or silicon with under four anions."], "this_stack": {"electron_barrier_ev": 0.428, "hole_barrier_ev": 1.657, "r2scan_gap_at_one_k_point_ev": 2.241}, "mean_of_all_stacks": {"electron_barrier_ev": 0.338, "hole_barrier_ev": 1.748, "percent_with_a_gap": 100.0}, "partly_crystallised": false, "strongest_bragg_peak_of_the_cations": 0.245, "closest_pair_across_without_hydrogen": {"atoms": "S–O", "angstrom": 3.01}, "hydrogens_on_no_anion": 0, "oxygens_with_two_or_more_hydrogens": 0, "quench_ps": 13.8, "structure_from_learned_potential": {"lattice_angstrom": [[10.97, 0.0, 0.0], [-5.485, 9.5, 0.0], [0.0, 0.0, 26.752]], "sites_fractional": [["W", 0.1814, 0.6824, 0.0578], ["S", 0.8482, 0.3497, 0.9983], ["S", 0.8476, 0.3506, 0.1145], ["W", 0.3482, 0.0157, 0.0574], ["S", 0.0166, 0.6844, 1.0], ["S", 0.0136, 0.6813, 0.1161], ["W", 0.1811, 0.182, 0.0573], ["S", 0.8483, 0.8479, 0.9993], ["S", 0.8469, 0.848, 0.116], ["W", 0.3474, 0.5147, 0.0574], ["S", 0.0139, 0.1814, 0.9989], ["S", 0.0144, 0.1824, 0.1155], ["W", 0.5146, 0.8486, 0.0575], ["S", 0.1809, 0.5163, 0.9991], ["S", 0.1805, 0.5151, 0.1157], ["W", 0.5142, 0.3482, 0.057], ["S", 0.1805, 0.0145, 0.9992], ["S", 0.1814, 0.0159, 0.116], ["W", 0.6809, 0.6813, 0.0574], ["S", 0.3472, 0.3484, 0.9987], ["S", 0.348, 0.3486, 0.1156], ["W", 0.8475, 0.0149, 0.0574], ["S", 0.5145, 0.6815, 0.9994], ["S", 0.5142, 0.6815, 0.1158], ["W", 0.6812, 0.1819, 0.0568], ["S", 0.3477, 0.8484, 0.9992], ["S", 0.348, 0.8491, 0.1158], ["W", 0.848, 0.5161, 0.0567], ["S", 0.5145, 0.1816, 0.9986], ["S", 0.5154, 0.1826, 0.1155], ["W", 0.0145, 0.8489, 0.058], ["S", 0.6817, 0.5153, 0.9984], ["S", 0.6809, 0.5147, 0.1151], ["W", 0.0141, 0.3485, 0.057], ["S", 0.6813, 0.0146, 0.9989], ["S", 0.681, 0.0157, 0.1154], ["O", 0.6568, 0.02, 0.8776], ["O", 0.1673, 0.3002, 0.7924], ["Ta", 0.1008, 0.4576, 0.351], ["N", 0.5545, 0.5502, 0.3041], ["O", 0.2246, 0.3212, 0.6144], ["Ta", 0.5678, 0.2146, 0.6559], ["O", 0.1479, 0.6419, 0.3216], ["Ta", 0.9014, 0.5151, 0.8469], ["O", 0.5533, 0.2856, 0.3139], ["O", 0.8122, 0.7088, 0.7104], ["Ta", 0.9913, 0.2607, 0.7606], ["O", 0.3803, 0.4614, 0.6984], ["Ta", 0.2394, 0.3065, 0.4509], ["O", 0.617, 0.5184, 0.4053], ["O", 0.6496, 0.4595, 0.4957], ["O", 0.9027, 0.6846, 0.8132], ["N", 0.9997, 0.6024, 0.7186], ["O", 0.5484, 0.7082, 0.5027], ["Ta", 0.3717, 0.6898, 0.4766], ["O", 0.194, 0.1517, 0.6898], ["Ta", 0.4668, 0.539, 0.3643], ["N", 0.2034, 0.569, 0.5108], ["O", 0.8674, 0.9396, 0.4024], ["O", 0.0358, 0.951, 0.7529], ["O", 0.8664, 0.1048, 0.8024], ["Ta", 0.0213, 0.4523, 0.4712], ["O", 0.917, 0.0108, 0.5039], ["O", 0.4676, 0.4401, 0.7952], ["Ta", 0.8875, 0.1612, 0.5289], ["Ta", 0.1816, 0.7696, 0.3738], ["O", 0.365, 0.5303, 0.4384], ["N", 0.3817, 0.2964, 0.4877], ["Ta", 0.6761, 0.6475, 0.5139], ["N", 0.5681, 0.1947, 0.493], ["O", 0.7012, 0.4323, 0.8263], ["Ta", 0.9224, 0.4991, 0.6592], ["O", 0.1859, 0.8408, 0.7557], ["O", 0.8475, 0.3219, 0.8741], ["Ta", 0.5161, 0.3076, 0.5477], ["Ta", 0.9686, 0.7555, 0.7523], ["Ta", 0.3442, 0.8949, 0.6553], ["O", 0.0376, 0.7901, 0.4052], ["O", 0.5938, 0.6561, 0.6457], ["Ta", 0.238, 0.0491, 0.7355], ["Ta", 0.7074, 0.9286, 0.378], ["O", 0.3436, 0.1653, 0.7871], ["O", 0.8492, 0.6, 0.628], ["N", 0.8382, 0.2133, 0.2177], ["O", 0.7885, 0.7467, 0.5674], ["O", 0.8763, 0.3326, 0.7783], ["N", 0.364, 0.1043, 0.5567], ["Ta", 0.327, 0.4616, 0.7648], ["N", 0.7803, 0.9805, 0.3084], ["Ta", 0.9834, 0.927, 0.4585], ["O", 0.093, 0.8867, 0.5061], ["O", 0.094, 0.5983, 0.8173], ["Ta", 0.42, 0.4751, 0.628], ["O", 0.1307, 0.307, 0.5082], ["N", 0.7575, 0.4982, 0.238], ["O", 0.3503, 0.6349, 0.7847], ["O", 0.8366, 0.5883, 0.3469], ["O", 0.9587, 0.3124, 0.3137], ["Ta", 0.0434, 0.1273, 0.6416], ["Ta", 0.7856, 0.7396, 0.6417], ["O", 0.639, 0.2609, 0.5837], ["O", 0.2803, 0.4894, 0.336], ["O", 0.1059, 0.3753, 0.4137], ["O", 0.5587, 0.7423, 0.376], ["Ta", 0.1859, 0.6499, 0.7539], ["N", 0.8138, 0.7239, 0.4602], ["N", 0.8686, 0.2475, 0.4629], ["O", 0.3373, 0.5678, 0.596], ["Ta", 0.503, 0.0254, 0.5516], ["O", 0.1591, 0.8754, 0.6413], ["O", 0.0984, 0.0418, 0.5901], ["O", 0.589, 0.1627, 0.8029], ["Ta", 0.5491, 0.313, 0.7862], ["O", 0.0214, 0.5405, 0.3999], ["O", 0.3204, 0.7486, 0.6974], ["O", 0.313, 0.9366, 0.3397], ["Ta", 0.5023, 0.1039, 0.3329], ["Ta", 0.1874, 0.9449, 0.569], ["O", 0.4741, 0.1478, 0.402], ["O", 0.3125, 0.8578, 0.5805], ["N", 0.4996, 0.7512, 0.882], ["O", 0.698, 0.0595, 0.5416], ["O", 0.1286, 0.1102, 0.4349], ["N", 0.977, 0.215, 0.5939], ["O", 0.5894, 0.3344, 0.7198], ["O", 0.7732, 0.3155, 0.669], ["Ta", 0.7748, 0.1392, 0.2962], ["Ta", 0.6794, 0.171, 0.4413], ["Ta", 0.8379, 0.5838, 0.4194], ["N", 0.3966, 0.0634, 0.6953], ["Ta", 0.1408, 0.4228, 0.5751], ["Ta", 0.6853, 0.4851, 0.2995], ["O", 0.4726, 0.3131, 0.6269], ["O", 0.9297, 0.5568, 0.4781], ["O", 0.0742, 0.5053, 0.6248], ["Ta", 0.7472, 0.1663, 0.8335], ["O", 0.5825, 0.0755, 0.2726], ["N", 0.534, 0.0269, 0.6266], ["O", 0.9625, 0.1832, 0.6979], ["O", 0.3721, 0.331, 0.3909], ["O", 0.4371, 0.8748, 0.504], ["O", 0.9571, 0.381, 0.5401], ["O", 0.8814, 0.9357, 0.6485], ["O", 0.2965, 0.7457, 0.4183], ["O", 0.1392, 0.46, 0.7331], ["O", 0.5277, 0.4927, 0.5642], ["O", 0.9209, 0.5851, 0.9061], ["O", 0.6418, 0.9789, 0.4377], ["O", 0.7245, 0.3683, 0.4162], ["Ta", 0.52, 0.3244, 0.4351], ["N", 0.6785, 0.1217, 0.3616], ["H", 0.9372, 0.2387, 0.2068], ["H", 0.7717, 0.1409, 0.1923], ["H", 0.7858, 0.5231, 0.2022], ["H", 0.8302, 0.3014, 0.2119], ["H", 0.4501, 0.7194, 0.8484], ["H", 0.4243, 0.7178, 0.9089], ["H", 0.555, 0.7011, 0.8876], ["H", 0.5934, 0.9101, 0.8819]]}, "structure_after_r2scan": {"lattice_angstrom": [[10.97, 0.0, 0.0], [-5.485, 9.5, 0.0], [0.0, 0.0, 26.752]], "sites_fractional": [["W", 0.2552, 0.7495, 0.0556], ["S", 0.9223, 0.4162, 0.9969], ["S", 0.9225, 0.4167, 0.1141], ["W", 0.4223, 0.0826, 0.0555], ["S", 0.0887, 0.7494, 0.9968], ["S", 0.0888, 0.7493, 0.1143], ["W", 0.2556, 0.2493, 0.0557], ["S", 0.9221, 0.9156, 0.997], ["S", 0.9225, 0.9161, 0.1143], ["W", 0.4222, 0.5824, 0.0558], ["S", 0.0889, 0.2493, 0.9969], ["S", 0.0886, 0.2493, 0.1143], ["W", 0.5884, 0.9157, 0.0554], ["S", 0.2555, 0.5826, 0.997], ["S", 0.2553, 0.5826, 0.1142], ["W", 0.5889, 0.4161, 0.0557], ["S", 0.2554, 0.0827, 0.9969], ["S", 0.2558, 0.0826, 0.1142], ["W", 0.7556, 0.7492, 0.0559], ["S", 0.4223, 0.4159, 0.997], ["S", 0.4223, 0.4159, 0.1144], ["W", 0.9224, 0.0825, 0.0555], ["S", 0.5895, 0.7492, 0.9973], ["S", 0.5886, 0.7494, 0.1144], ["W", 0.7559, 0.2495, 0.0555], ["S", 0.4218, 0.9158, 0.9967], ["S", 0.422, 0.916, 0.1142], ["W", 0.9223, 0.583, 0.0554], ["S", 0.5894, 0.2497, 0.9968], ["S", 0.5888, 0.249, 0.1142], ["W", 0.089, 0.9158, 0.0556], ["S", 0.7552, 0.5827, 0.9971], ["S", 0.7557, 0.5826, 0.1144], ["W", 0.0885, 0.4158, 0.0556], ["S", 0.7559, 0.0829, 0.9968], ["S", 0.755, 0.0814, 0.1137], ["O", 0.6348, 0.0011, 0.8781], ["O", 0.1455, 0.2767, 0.7917], ["Ta", 0.0804, 0.4361, 0.3505], ["N", 0.5366, 0.5291, 0.3041], ["O", 0.2006, 0.2989, 0.6167], ["Ta", 0.5489, 0.1959, 0.6566], ["O", 0.1289, 0.6201, 0.3219], ["Ta", 0.882, 0.4968, 0.848], ["O", 0.5213, 0.259, 0.3165], ["O", 0.791, 0.683, 0.7101], ["Ta", 0.9696, 0.2401, 0.7612], ["O", 0.3594, 0.4442, 0.6982], ["Ta", 0.2168, 0.2828, 0.4503], ["O", 0.5955, 0.4942, 0.4032], ["O", 0.629, 0.4397, 0.493], ["O", 0.8792, 0.6636, 0.8132], ["N", 0.9823, 0.5838, 0.7178], ["O", 0.5266, 0.6871, 0.5041], ["Ta", 0.3525, 0.6706, 0.4762], ["O", 0.1725, 0.1328, 0.6914], ["Ta", 0.4456, 0.5198, 0.3637], ["N", 0.182, 0.5474, 0.5092], ["O", 0.8461, 0.9205, 0.4017], ["O", 0.0142, 0.9289, 0.7529], ["O", 0.8452, 0.0866, 0.8034], ["Ta", 0.001, 0.4287, 0.4709], ["O", 0.8937, 0.9865, 0.5036], ["O", 0.4457, 0.4194, 0.7949], ["Ta", 0.8665, 0.138, 0.5284], ["Ta", 0.1569, 0.7451, 0.3749], ["O", 0.3483, 0.5133, 0.4375], ["N", 0.3627, 0.2774, 0.4871], ["Ta", 0.652, 0.6245, 0.5152], ["N", 0.5518, 0.1759, 0.4941], ["O", 0.6796, 0.4129, 0.8271], ["Ta", 0.9034, 0.4789, 0.6588], ["O", 0.1664, 0.8207, 0.7554], ["O", 0.8235, 0.3042, 0.8763], ["Ta", 0.4962, 0.2832, 0.5464], ["Ta", 0.9469, 0.7332, 0.7524], ["Ta", 0.3194, 0.8736, 0.6568], ["O", 0.0158, 0.77, 0.4077], ["O", 0.5737, 0.6315, 0.6453], ["Ta", 0.2163, 0.0293, 0.7368], ["Ta", 0.6878, 0.9108, 0.3758], ["O", 0.323, 0.1436, 0.7884], ["O", 0.8296, 0.578, 0.6268], ["N", 0.7967, 0.2386, 0.223], ["O", 0.7688, 0.7271, 0.5674], ["O", 0.8594, 0.317, 0.7803], ["N", 0.3444, 0.0822, 0.5563], ["Ta", 0.3047, 0.4403, 0.7648], ["N", 0.7613, 0.9652, 0.3064], ["Ta", 0.9596, 0.9022, 0.458], ["O", 0.0685, 0.8648, 0.5071], ["O", 0.0723, 0.5795, 0.8173], ["Ta", 0.3996, 0.4503, 0.6283], ["O", 0.1096, 0.2822, 0.5084], ["N", 0.7318, 0.4588, 0.243], ["O", 0.3275, 0.6132, 0.7859], ["O", 0.8201, 0.5686, 0.3489], ["O", 0.9351, 0.2911, 0.3146], ["Ta", 0.0212, 0.1065, 0.6428], ["Ta", 0.7657, 0.7167, 0.6415], ["O", 0.619, 0.24, 0.585], ["O", 0.2599, 0.4662, 0.3357], ["O", 0.0869, 0.3546, 0.4142], ["O", 0.539, 0.7233, 0.3733], ["Ta", 0.1674, 0.6303, 0.7545], ["N", 0.7893, 0.7019, 0.4604], ["N", 0.8474, 0.2232, 0.4624], ["O", 0.3195, 0.5413, 0.5929], ["Ta", 0.4818, 0.0033, 0.5533], ["O", 0.1338, 0.8488, 0.642], ["O", 0.0817, 0.023, 0.5913], ["O", 0.5701, 0.143, 0.802], ["Ta", 0.5285, 0.2931, 0.7867], ["O", 0.0088, 0.523, 0.4005], ["O", 0.3008, 0.7268, 0.6977], ["O", 0.2847, 0.9141, 0.3409], ["Ta", 0.4743, 0.0777, 0.3334], ["Ta", 0.1652, 0.9231, 0.5695], ["O", 0.4563, 0.122, 0.4044], ["O", 0.2913, 0.8376, 0.5816], ["N", 0.4843, 0.734, 0.8809], ["O", 0.677, 0.0389, 0.542], ["O", 0.1079, 0.0877, 0.4353], ["N", 0.9563, 0.1924, 0.5939], ["O", 0.5683, 0.316, 0.7201], ["O", 0.7531, 0.2958, 0.6701], ["Ta", 0.7495, 0.1218, 0.2955], ["Ta", 0.6567, 0.1446, 0.4413], ["Ta", 0.8138, 0.5615, 0.421], ["N", 0.3737, 0.0444, 0.6953], ["Ta", 0.1193, 0.3994, 0.5751], ["Ta", 0.6616, 0.4584, 0.3042], ["O", 0.4499, 0.2912, 0.6274], ["O", 0.9076, 0.5324, 0.4778], ["O", 0.055, 0.4842, 0.6237], ["Ta", 0.7265, 0.1487, 0.8348], ["O", 0.5517, 0.0477, 0.2741], ["N", 0.5114, 0.0066, 0.628], ["O", 0.9386, 0.1626, 0.6979], ["O", 0.3495, 0.3098, 0.391], ["O", 0.4169, 0.8539, 0.5052], ["O", 0.9359, 0.3559, 0.5396], ["O", 0.8631, 0.9133, 0.649], ["O", 0.2808, 0.7305, 0.418], ["O", 0.1182, 0.4403, 0.7333], ["O", 0.512, 0.4697, 0.5642], ["O", 0.9122, 0.5743, 0.9062], ["O", 0.6186, 0.9537, 0.4372], ["O", 0.7021, 0.3444, 0.4156], ["Ta", 0.4991, 0.3022, 0.4342], ["N", 0.6576, 0.1004, 0.3614], ["H", 0.8954, 0.2802, 0.2085], ["H", 0.7293, 0.1812, 0.1951], ["H", 0.7485, 0.4893, 0.2068], ["H", 0.7793, 0.3227, 0.2307], ["H", 0.4354, 0.6994, 0.8473], ["H", 0.4084, 0.6989, 0.9076], ["H", 0.5429, 0.6876, 0.8872], ["H", 0.572, 0.8892, 0.8811]]}, "definitions": "The barrier for holes is the channel's valence edge less the insulator's, and that for electrons is the insulator's conduction edge less the channel's. By our own rule, the glass's valence edge passes over one filled level for every 20 anions, which in oxides usually puts it 0.2 to 0.7 eV under the highest, and with nitrogen can put it further. Its conduction edge passes over up to as many empty levels that are spread over fewer than ten atoms.", "run_times": ["r²SCAN and HSE06 on the channel in our DFT code, 2 runs (3 to 12 atoms): 22 to 28 s each on 16 vCPUs (AMD EPYC, Intel Xeon).", "melt, quench and vibrations of the glass with PET-MAD, 6 runs (98 atoms): 875 to 1,927 s each on 4 vCPUs (AMD EPYC, Intel Xeon).", "r²SCAN relaxation of the glass in our DFT code, 6 runs (98 atoms): 231 to 606 s each on 16 vCPUs (AMD EPYC, Intel Xeon).", "levels of the glass in our DFT code, once with HSE06 and twice with dielectric-dependent PBE0, 6 runs (98 atoms): 158 to 317 s each on 16 vCPUs (AMD EPYC).", "melt and quench of the film with PET-MAD, 16 runs (123 atoms): 1,409 to 2,409 s each on 4 vCPUs (AMD EPYC).", "relaxation of the sheet on the film with PET-MAD and D3, 16 runs (159 atoms): 415 to 736 s each on 4 vCPUs (AMD EPYC).", "r²SCAN+rVV10 relaxation of the stack in our DFT code, 16 runs (159 atoms): 61 to 128 s each on 16 vCPUs (AMD EPYC, Intel Xeon)."]}